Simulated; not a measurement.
{"formula": "KYGeS4", "space_group": "P2_1", "property": "surface energy and band edges", "of": {"face": "(1 0 -4)", "termination": "K (out of K2Y2), with S at 0.47 Å, half a plane of K2Y2 at 2.16 Å, Ge at 2.29 Å, 3 S at 2.46 Å, S at 2.60 Å, 3 S at 3.97 Å, Ge at 4.14 Å, KY2 (out of K2Y2) at 4.27 Å and Ge at 4.42 Å beneath it as cut"}, "method": {"name": "r²SCAN+rVV10 on a slab, with HSE06 for the band edges that are marked so", "program": "dft", "known_error": "In our tests on ten faces, ionisation energies were on average 0.4 eV off in HSE06 and 0.8 in r²SCAN, and up to 1.1 and 1.7 too low (MgO), and seven faces' affinities 0.3 and 0.4 eV off on average, and up to 0.9 and 1.2; the surface energy is untested."}, "notes": ["The band edges are the crystal's own, and leave out the face's states in the gap.", "The cut isn't flat, but goes round some atoms.", "The cut breaks 12.2 K–S (3.18 to 3.45 Å) and 2.4 Y–S (2.81 to 2.88 Å) bonds per nm², for the two new faces together.", "The slab is bare and stoichiometric. A learned potential (PET-OMat) chose its cut and starting positions, from which r²SCAN+rVV10 relaxed it, with its middle held. A reconstruction may have been missed.", "The remaining notes are on the crystal's structure and ground state.", "The gap in r²SCAN+rVV10 is typically 20 to 30% too narrow, by our tests."], "structure": {"cell": {"a": 6.462, "b": 6.639, "c": 8.515, "beta": 107.81}, "sites": [["K", "2a", 0.2393, 0, 0.4375], ["Y", "2a", 0.2698, 0.0158, 0.9476], ["Ge", "2a", 0.2782, 0.4812, 0.1777], ["S", "2a", 0.0667, 0.4173, 0.9247], ["S", "2a", 0.0764, 0.4787, 0.3411], ["S", "2a", 0.4717, 0.7417, 0.7773], ["S", "2a", 0.4859, 0.752, 0.2057]], "relaxed_in": "r²SCAN+rVV10", "starting_structure": "a calculated one from the Materials Project", "slab": {"atoms": 112, "thickness_A": 17.0, "surface_cell": {"a": 6.64, "b": 24.62, "gamma": 90.0}}}, "values": {"surface_energy_J_per_m2": 0.38, "ionisation_energy_eV": 4.25, "electron_affinity_eV": 1.45, "ionisation_energy_hse06_eV": 4.6, "electron_affinity_hse06_eV": 1.14, "gap_at_face_eV": 2.56, "empty_surface_states_below_conduction_bottom_eV": 0.24, "tensile_surface_stress_averaged_over_directions_N_per_m": -0.1, "outer_atoms_move_out_from_slab_middle_A": {"K": -0.2}}, "ground_state": {"method": "r²SCAN+rVV10", "program": "dft", "energy_above_hull_meV_per_atom": 0, "magnetic_order": "none"}, "run_times": {"this_property": ["The learned potential PET-OMat, first guess at the structure, which DFT may not use (14 atoms): 14 s on 4 vCPUs (AMD EPYC).", "The learned potential PET-OMat, screening and relaxations of candidate slabs, 5 runs (at most 128 atoms): from 58 s (1 face) to 6.2 min (13 faces) on 16 vCPUs, summing to 14 min.", "r²SCAN+rVV10 relaxation in a fixed cell, 6 runs (cell with vacuum): from 11 s (28 atoms, 6 k-points, 5 steps) to 50 s (112 atoms, 3 k-points, 5 steps) on 16 vCPUs, summing to 2.8 min.", "r²SCAN+rVV10 single point, 13 runs: from 7 s (28 atoms, 12 k-points, cell with vacuum) to 3.5 min (42 atoms, 63 k-points, cell with vacuum) on 16 vCPUs, summing to 8.8 min.", "r²SCAN+rVV10 single point, 7 runs: from 23 s (14 atoms, 48 k-points) to 27 s (28 atoms, 4 k-points, cell with vacuum) on 4 vCPUs (Intel Xeon), summing to 2.9 min.", "r²SCAN+rVV10 single point with band energies, 3 runs (cell with vacuum): from 21 s (42 atoms, 16 k-points, bands at 16 k-points) to 1.7 min (112 atoms, 4 k-points, bands at 10 k-points) on 16 vCPUs (AMD EPYC), summing to 2.5 min.", "r²SCAN+rVV10 single point with band energies, 2 runs (14 atoms, bands at 1 k-point): 14 s (24 k-points) and 15 s (30 k-points) on 4 vCPUs (Intel Xeon).", "HSE06 single point with band energies (14 atoms, 30 k-points, bands at 3 k-points): 17 s on 16 vCPUs (Intel Xeon).", "HSE06 single point, 3 runs (cell with vacuum): from 13 s (28 atoms, 4 k-points) to 74 s (70 atoms, 2 k-points) on 16 vCPUs (AMD EPYC), summing to 1.7 min.", "Together these used 8.2 vCPU-hours.", "These runs were for 5 cuts of its faces together."]}}